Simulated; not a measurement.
{"material": "amorphous SiO₂/largely crystalline HfO₂ with an oxide layer of 75% Ga and 25% Ge", "family": "dipole layers between amorphous silica and largely crystalline hafnia", "design": {"dopant": "Ge", "codopant": "Ga", "share": 75}, "added_cations_1e14_per_cm2": {"Ga": 5.44, "Ge": 1.81}, "method": "Learned potentials made this structure. NEP89 quenched the two films, and PET-MAD relaxed them, and then, with every mass set to 25 u, melted the middle of the stack at 5000 K, held it at 3200 K for 4.5 ps, cooled it to 1400 K in 9 ps and then to 100 K, and relaxed it. r²SCAN at 500 eV (PAW, Γ point, dipole correction) then relaxed it for up to 12 steps, towards 0.12 eV/Å. Atoms tagged 0 stayed where the potentials put them, and those tagged 2 moved as one body. The undoped stacks' and crystalline oxides' values were calculated beforehand in the DFT code, with the same PAW files. A threshold shift is the vacuum step of a blank, which is the same stack with a layer of HfO₂, less this stack's.", "check_against_measurements": "This method missed its check: for six elements, differences between mean shifts were 0.32 V off, where 0.25 was allowed and predicting no change gives 0.44. That supports a large change's direction, and not its size. The other quantities are unchecked. No measured shift was compared for Ga. No measured shift was compared for Ge.", "limits": "There is no silicon channel, gate metal or fixed charge, and the layer was put at the interface by hand. The potentials have no explicit long-range electrostatics. PET-MAD's energies favour large dipoles more than r²SCAN's do, so it probably exaggerates differences between layers. The slab's free faces can set its gap. The melt's height is fixed by an assumed volume for each oxide, which the added thickness mostly repeats.", "note": "This is one small glass. Its step scatters from glass to glass by 0.6 to 1.2 V, depending on the layer, so only the mean of many is a prediction. A state's shares are as the DFT code divides it among the atoms, and another division would give other shares.", "zero_of_the_shifts": "The blank only adds HfO₂ to HfO₂, which should shift nothing, yet its vacuum step lies 0.26 ± 0.05 V from that of the stack with no layer, for an unknown cause. So the zero of these shifts is unsure by about that much, and those from the blank were mostly more negative than the measured ones.", "threshold_shift_of_all_cells_V": {"mean": 0.175, "standard_error": 0.072, "cells": 128, "mean_from_the_stack_with_no_layer": 0.44}, "r2SCAN": {"vacuum_step_hafnia_less_silica_eV": -1.83, "slab_gap_eV": 4.149, "highest_filled_state_shares": {"O": 0.95, "Si": 0.0, "Hf": 0.02, "Ge": 0.01, "Ga": 0.02}, "lowest_empty_state_shares": {"O": 0.49, "Si": 0.01, "Hf": 0.41, "Ge": 0.01, "Ga": 0.09}, "threshold_shift_V": 0.554, "largest_force_left_eV_per_angstrom": 0.055, "dopants": {"Ga": {"effective_coordination_number": 4.13, "oxygen_bond_angstrom": 1.876, "share_of_its_oxygens_on_Si": 0.26, "share_of_its_oxygens_on_Hf": 0.74}, "Ge": {"effective_coordination_number": 4.55, "oxygen_bond_angstrom": 1.803, "share_of_its_oxygens_on_Si": 0.6, "share_of_its_oxygens_on_Hf": 0.3}}, "Si_O_Si_bridges": 41, "oxygens_on_one_Si": 14, "O_O_bonds": 0}, "structure_from_the_learned_potentials": {"cell_angstrom": [10.5, 10.5, 29.0], "elements": "O O O O O O Si O Si Si Si O O O O O Si Si Si O O O O O O Si Si Si O O O Si O O O O Si O O O O Si O O O O Si Si O O Si Si O O Si O O O O O Si Si Si Si O O O Si O O O Si O O Hf O O Hf Hf Hf O O O Hf O O O O Hf O O O Hf O O Hf O O O O Hf O Hf O O Hf O O O O O O Hf Hf Hf O Hf Hf O O O Hf Hf O Hf O O O Hf O Hf O O O O O O O O Hf Hf O O Hf O O Ge O Ga Ge O O O O Ga O O O Ga Ga O O O Ga Ga", "tags": "010001100100101110101101100111011110100001101111011100001100000110101010222211121121122122122121222111221222211122111111122211121211212121222211111111111111111111111", "positions_angstrom": [[2.609, 7.785, 8.386], [7.259, 3.304, 13.42], [5.663, 5.964, 8.602], [4.306, 8.141, 6.437], [8.296, 1.01, 6.274], [4.737, 4.448, 13.41], [9.356, 2.166, 11.227], [8.242, 5.737, 7.597], [5.286, 4.387, 8.536], [9.865, 5.95, 13.068], [10.488, 8.053, 6.551], [6.395, 3.799, 7.527], [5.177, 3.776, 10.029], [2.153, 3.563, 5.817], [3.03, 2.988, 11.55], [1.243, 9.669, 9.631], [1.695, 5.727, 11.188], [8.825, 5.439, 6.111], [1.276, 8.098, 9.231], [3.838, 4.085, 7.874], [5.332, 2.071, 12.082], [3.175, 5.86, 11.866], [0.274, 1.742, 6.107], [10.424, 7.482, 13.122], [3.854, 10.285, 15.423], [6.728, 1.001, 6.604], [0.624, 3.317, 6.351], [4.43, 0.83, 14.275], [7.633, 6.987, 9.941], [10.109, 0.746, 10.92], [6.477, 1.127, 8.232], [5.517, 0.378, 9.31], [2.373, 4.106, 14.711], [6.288, 10.318, 10.639], [5.221, 2.2, 14.758], [6.797, 8.0, 7.621], [0.857, 3.382, 9.439], [1.538, 8.068, 6.033], [9.853, 0.628, 8.302], [2.889, 5.972, 6.362], [6.051, 10.086, 6.18], [4.6, 5.962, 12.634], [1.44, 1.849, 9.434], [4.785, 4.361, 5.457], [6.003, 8.42, 17.968], [1.718, 4.627, 10.002], [4.415, 2.583, 10.825], [0.437, 0.559, 9.535], [9.567, 6.902, 5.813], [9.958, 3.316, 10.268], [7.316, 6.822, 11.541], [5.905, 3.609, 14.236], [9.976, 4.324, 5.782], [4.895, 9.647, 8.502], [7.15, 6.618, 8.414], [6.222, 2.207, 5.62], [9.323, 1.665, 19.189], [1.254, 7.156, 10.543], [7.487, 4.775, 5.348], [0.604, 3.731, 7.906], [3.409, 4.463, 6.34], [5.507, 8.925, 7.183], [6.265, 3.812, 5.906], [8.422, 2.211, 13.799], [5.888, 6.025, 11.661], [0.049, 7.833, 8.203], [8.796, 8.399, 15.309], [2.859, 7.511, 6.802], [9.646, 2.547, 12.796], [9.984, 9.557, 6.202], [7.781, 1.981, 10.985], [9.77, 0.587, 6.695], [8.777, 3.556, 21.638], [1.784, 8.806, 21.645], [7.028, 10.22, 22.123], [3.528, 1.16, 23.652], [10.403, 5.531, 19.906], [1.748, 0.513, 15.741], [1.926, 1.864, 18.494], [5.279, 2.307, 23.226], [8.558, 3.506, 17.664], [2.206, 5.931, 17.074], [3.533, 8.852, 23.603], [10.253, 9.015, 14.284], [6.453, 2.213, 19.412], [1.781, 6.085, 21.835], [7.03, 6.411, 23.647], [6.836, 10.128, 20.021], [7.029, 4.97, 22.122], [1.78, 3.557, 21.641], [9.471, 5.335, 14.54], [5.282, 3.554, 21.639], [3.529, 10.219, 22.126], [2.821, 2.083, 16.731], [8.779, 8.804, 21.641], [5.035, 3.699, 19.38], [0.031, 6.411, 23.65], [5.278, 0.833, 21.838], [7.03, 1.162, 23.648], [5.311, 10.353, 13.289], [8.287, 4.678, 16.027], [0.307, 0.405, 14.396], [8.778, 2.308, 23.223], [3.531, 3.602, 23.597], [1.062, 7.645, 18.438], [1.782, 7.556, 23.227], [1.78, 0.834, 21.837], [0.029, 1.162, 23.65], [3.531, 6.409, 23.648], [1.699, 3.862, 18.3], [4.664, 4.224, 17.534], [3.24, 7.336, 19.76], [0.03, 10.221, 22.126], [3.53, 4.97, 22.121], [8.493, 6.354, 19.388], [7.222, 4.656, 19.859], [1.83, 5.768, 19.195], [2.001, 9.067, 19.458], [6.847, 7.106, 20.117], [3.521, 4.87, 20.039], [3.796, 2.056, 19.378], [5.28, 7.557, 23.223], [1.78, 2.307, 23.225], [0.029, 8.852, 23.601], [2.942, 4.112, 16.591], [3.617, 8.359, 17.314], [2.008, 10.393, 17.932], [8.779, 0.831, 21.835], [8.786, 10.186, 19.436], [5.278, 8.805, 21.638], [7.799, 8.46, 16.962], [6.152, 8.821, 15.552], [5.28, 6.082, 21.833], [8.416, 10.44, 17.41], [7.027, 8.853, 23.598], [8.85, 8.269, 18.732], [7.03, 3.604, 23.599], [0.43, 1.56, 16.932], [0.027, 3.604, 23.596], [0.029, 4.972, 22.123], [8.78, 7.557, 23.226], [8.78, 6.084, 21.835], [0.233, 10.024, 20.034], [5.151, 8.033, 19.745], [7.172, 8.161, 12.471], [0.628, 5.211, 12.312], [4.886, 9.413, 16.729], [8.53, 5.916, 12.14], [5.294, 0.712, 19.298], [6.683, 0.925, 11.944], [3.903, 9.897, 19.947], [5.29, 0.403, 17.508], [6.43, 4.552, 15.44], [8.14, 6.276, 17.318], [2.882, 3.183, 13.31], [4.306, 1.349, 9.784], [8.674, 2.478, 15.378], [7.781, 0.742, 13.373], [5.869, 8.568, 13.696], [9.132, 1.734, 17.125], [1.279, 8.855, 15.59], [2.921, 1.385, 13.915], [4.631, 7.205, 13.652], [8.141, 3.037, 19.538], [2.014, 7.709, 16.784]]}, "structure_after_r2SCAN": {"cell_angstrom": [10.5, 10.5, 29.0], "elements": "O O O O O O Si O Si Si Si O O O O O Si Si Si O O O O O O Si Si Si O O O Si O O O O Si O O O O Si O O O O Si Si O O Si Si O O Si O O O O O Si Si Si Si O O O Si O O O Si O O Hf O O Hf Hf Hf O O O Hf O O O O Hf O O O Hf O O Hf O O O O Hf O Hf O O Hf O O O O O O Hf Hf Hf O Hf Hf O O O Hf Hf O Hf O O O Hf O Hf O O O O O O O O Hf Hf O O Hf O O Ge O Ga Ge O O O O Ga O O O Ga Ga O O O Ga Ga", "tags": "010001100100101110101101100111011110100001101111011100001100000110101010222211121121122122122121222111221222211122111111122211121211212121222211111111111111111111111", "positions_angstrom": [[2.609, 7.785, 8.386], [7.303, 3.399, 13.36], [5.663, 5.964, 8.602], [4.306, 8.141, 6.437], [8.296, 1.01, 6.274], [4.772, 4.519, 13.377], [9.374, 2.196, 11.212], [8.242, 5.737, 7.597], [5.286, 4.387, 8.536], [9.97, 6.02, 13.043], [10.488, 8.053, 6.551], [6.395, 3.799, 7.527], [5.205, 3.786, 10.025], [2.153, 3.563, 5.817], [3.043, 3.035, 11.509], [1.246, 9.684, 9.623], [1.751, 5.755, 11.152], [8.825, 5.439, 6.111], [1.278, 8.115, 9.222], [3.838, 4.085, 7.874], [5.351, 2.127, 12.067], [3.246, 5.902, 11.796], [0.274, 1.742, 6.107], [10.567, 7.532, 13.115], [3.909, 10.404, 15.367], [6.728, 1.001, 6.604], [0.624, 3.317, 6.351], [4.483, 0.94, 14.214], [7.67, 7.005, 9.917], [10.124, 0.772, 10.916], [6.477, 1.127, 8.232], [5.52, 0.38, 9.307], [2.39, 4.24, 14.64], [6.304, 10.345, 10.634], [5.298, 2.286, 14.723], [6.797, 8.0, 7.621], [0.882, 3.4, 9.434], [1.538, 8.068, 6.033], [9.853, 0.628, 8.302], [2.889, 5.972, 6.362], [6.051, 10.086, 6.18], [4.657, 6.022, 12.588], [1.453, 1.861, 9.43], [4.785, 4.361, 5.457], [6.08, 8.594, 17.855], [1.748, 4.656, 9.966], [4.426, 2.602, 10.809], [0.443, 0.577, 9.527], [9.567, 6.902, 5.813], [9.985, 3.343, 10.26], [7.388, 6.87, 11.521], [5.956, 3.695, 14.191], [9.976, 4.324, 5.782], [4.895, 9.647, 8.502], [7.15, 6.618, 8.414], [6.222, 2.207, 5.62], [9.293, 1.769, 19.1], [1.271, 7.182, 10.537], [7.487, 4.775, 5.348], [0.604, 3.731, 7.906], [3.409, 4.463, 6.34], [5.507, 8.925, 7.183], [6.265, 3.812, 5.906], [8.44, 2.287, 13.768], [5.976, 6.05, 11.662], [0.049, 7.833, 8.203], [8.892, 8.544, 15.2], [2.859, 7.511, 6.802], [9.671, 2.598, 12.772], [9.984, 9.557, 6.202], [7.8, 2.01, 10.968], [9.77, 0.587, 6.695], [8.73, 3.668, 21.544], [1.737, 8.919, 21.55], [6.98, 10.333, 22.029], [3.48, 1.273, 23.558], [10.377, 5.676, 19.81], [1.79, 0.676, 15.675], [1.987, 2.044, 18.411], [5.232, 2.42, 23.132], [8.618, 3.664, 17.616], [2.297, 6.106, 17.007], [3.486, 8.964, 23.509], [10.361, 9.132, 14.184], [6.452, 2.365, 19.337], [1.733, 6.197, 21.741], [6.983, 6.524, 23.553], [6.782, 10.247, 19.93], [6.982, 5.083, 22.028], [1.733, 3.669, 21.546], [9.564, 5.409, 14.511], [5.235, 3.666, 21.545], [3.481, 10.332, 22.032], [2.89, 2.243, 16.67], [8.732, 8.917, 21.547], [5.066, 3.896, 19.295], [-0.017, 6.523, 23.555], [5.23, 0.946, 21.743], [6.982, 1.274, 23.554], [5.343, 10.433, 13.23], [8.337, 4.785, 15.962], [0.374, 0.53, 14.322], [8.731, 2.42, 23.129], [3.483, 3.715, 23.503], [1.064, 7.801, 18.324], [1.734, 7.668, 23.133], [1.732, 0.947, 21.742], [-0.019, 1.275, 23.556], [3.484, 6.522, 23.554], [1.698, 4.032, 18.188], [4.698, 4.398, 17.452], [3.212, 7.493, 19.695], [-0.018, 10.334, 22.032], [3.482, 5.083, 22.027], [8.451, 6.485, 19.298], [7.187, 4.784, 19.772], [1.82, 5.921, 19.111], [1.958, 9.222, 19.375], [6.765, 7.227, 19.98], [3.498, 5.003, 19.944], [3.824, 2.236, 19.306], [5.233, 7.669, 23.129], [1.732, 2.42, 23.131], [-0.019, 8.965, 23.507], [2.974, 4.278, 16.507], [3.682, 8.552, 17.323], [1.976, 10.571, 17.878], [8.732, 0.944, 21.741], [8.745, 10.291, 19.345], [5.23, 8.917, 21.544], [7.863, 8.556, 16.838], [6.211, 8.939, 15.453], [5.233, 6.195, 21.739], [8.482, 10.535, 17.321], [6.98, 8.966, 23.504], [8.834, 8.376, 18.665], [6.982, 3.717, 23.505], [0.479, 1.769, 16.828], [-0.021, 3.716, 23.502], [-0.018, 5.084, 22.028], [8.733, 7.669, 23.132], [8.733, 6.196, 21.741], [0.176, 10.13, 19.953], [5.118, 8.223, 19.599], [7.228, 8.223, 12.425], [0.712, 5.235, 12.299], [4.968, 9.568, 16.656], [8.635, 6.014, 12.119], [5.281, 0.89, 19.219], [6.696, 0.968, 11.928], [3.857, 10.074, 19.866], [5.32, 0.571, 17.436], [6.482, 4.66, 15.378], [8.16, 6.407, 17.214], [2.902, 3.299, 13.255], [4.315, 1.356, 9.783], [8.678, 2.578, 15.345], [7.791, 0.82, 13.367], [5.906, 8.648, 13.618], [9.182, 1.857, 17.076], [1.364, 9.01, 15.523], [2.978, 1.514, 13.874], [4.667, 7.286, 13.582], [8.139, 3.167, 19.451], [2.104, 7.879, 16.724]]}, "run_times": ["melt and quench of 2 cells with the learned potential PET-MAD, 64 runs (165 atoms): 2,608 to 5,691 s each on 4 vCPUs (AMD EPYC, Intel Xeon).", "r²SCAN relaxation, 128 runs (165 atoms): 103 to 816 s each on 16 vCPUs (AMD EPYC, Intel Xeon).", "HSE06 single point, 4 runs (165 atoms): 396 to 759 s each on 16 vCPUs (AMD EPYC)."]}